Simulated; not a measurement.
{"formula": "Y2MnSnO6", "space_group": "R3", "property": "Mössbauer parameters", "of": {"nucleus": "119Sn"}, "method": {"name": "r²SCAN", "program": "dft", "known_error": "In our tests its isomer shifts missed 27 measured ones by 0.12 mm/s on average, and its splittings were typically a quarter off, and too large for tin(II)."}, "notes": ["Those differ slightly, which adds to the error of any difference between the runs, and can by itself fail a check.", "The parameters are for atoms at rest. Velocities are for the γ ray of 23.87 keV. They are calculated without the U, on the structure and in the magnetic order that r²SCAN+U gave. The splitting has the sign of eQVzz, for the excited level's tabulated quadrupole moment Q of −132 mb (Stone, IAEA, INDC(NDS)-0833, 2021).", "The hyperfine field rests on the calculated magnetic order, leaves out its orbital and dipolar parts, and isn't given as a value. At Sb in Pd₂MnSb it was 15% too large (Phys. Rev. C 13, OSTI 7362589).", "The isomer shift is against CaSnO₃ or SnO₂, from the density at the nucleus by a straight line that is fitted to the measured shifts of 27 sites. How well it ranks similar crystals hasn't been tested.", "Spin–orbit coupling is left out, which can move the gradients at and beside Sn. In our tests it moved some heavy elements' by next to nothing, and Bi's in Bi₂Se₃ by over half.", "The gradients are those of the magnetic state, whose order, uneven filling of the orbitals or slight distortion can give a site a gradient or an asymmetry that the structure's symmetry forbids.", "The remaining notes are on the crystal's structure and ground state.", "In our tests on oxides of divalent Mn or Ni, the gap in r²SCAN with a U was mostly too narrow, by up to 1.8 eV.", "r²SCAN+U can choose the wrong magnetic order, or give one to a crystal that really has none."], "structure": {"cell": {"a": 5.591, "c": 14.542}, "sites": [["Y", "3a", 0, 0, 0], ["Y", "3a", 0, 0, 0.4978], ["Mn", "3a", 0, 0, 0.2219], ["Sn", "3a", 0, 0, 0.7125], ["O", "9b", 0.05, 0.3446, 0.7791], ["O", "9b", 0.0592, 0.689, 0.283]], "relaxed_in": "r²SCAN+U (U = 1.7 eV on Mn)", "starting_structure": "a calculated one from the Alexandria database"}, "values": {"sites": {"Sn": {"isomer_shift_mm_per_s": 0.22, "quadrupole_splitting_mm_per_s": -0.17, "Vzz_1e21_V_per_m2": 2.03, "asymmetry": 0.01, "Vzz_axis": "along c", "contact_hyperfine_field_T": null}}}, "ground_state": {"method": "r²SCAN+U", "program": "dft", "energy_above_hull_meV_per_atom": 59, "magnetic_order": "antiferromagnetic"}, "notes_on_the_results": {"notes": ["At Sn the calculation gives a contact hyperfine field of size 10.9 T.", "By Löwdin's projections, Sn's valence shell holds 0.82 s and 1.52 p electrons, of which the p orbital along the axis of Vzz holds 0.51 electrons, and the two across it 0.51 each on average. These counts move charge from anions to cations, so they compare only between sites with like neighbours, and to about 0.03 electron. In our tests an imbalance of under 0.2 electron followed the gradient poorly. In a few test crystals an s electron was worth about +3.6 mm/s of shift, and a p electron −0.4."]}, "run_times": {"this_property": ["r²SCAN single point, 2 runs (20 atoms, spin-polarised): 13 s (36 k-points) and 35 s (150 k-points) on 16 vCPUs (AMD EPYC).", "r²SCAN single point with electric field gradients (20 atoms, 150 k-points, spin-polarised): 1.9 min on 16 vCPUs (AMD EPYC).", "r²SCAN single point (20 atoms, 150 k-points, spin-polarised): 74 s on 16 vCPUs (AMD EPYC).", "Together these used 63 vCPU-minutes."]}}